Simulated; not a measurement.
{"formula": "AgCuCdSiTe4", "space_group": "I-4", "property": "point defect", "of": {"defect": "Mg on Cu's site"}, "method": {"name": "HSE06 supercell at one k-point, with the atoms held where r²SCAN+rVV10 left them after a search in PBEsol, and corrected for its size", "program": "VASP 6.6.1, with our DFT code for the band gap and the permittivities, and pydefect 0.10.1 for the correction", "known_error": "Twenty donors' levels were 0.13 eV from measured ones on average, but the eight deeper than 0.1 eV were 0.3 off and the worst 1.2."}, "notes": ["Charges from +1 to −1 were calculated, in a supercell of 48 atoms whose images lie 11.5 Å apart. There, at one mean-value k-point, away from Γ, VASP relaxed eight defect structures with PBEsol, and then, with r²SCAN+rVV10, the best at each charge that the defect held. A relaxation stops, often at its first step in the second functional, once it is predicted to gain under 4 meV more in the first or 8 meV in the second, and that gain is counted. One that runs out of steps may have up to 50 meV left. The size correction (after Kumagai and Oba) uses a static permittivity of 11.9 to 12.7 by axis.", "Only the nearest neighbours are listed, so longer bonds may be left out.", "A shallow level's depth isn't the hybrid's own, since the model takes its mass and permittivity from the study in r²SCAN.", "The remaining notes are on the crystal's structure and ground state.", "r²SCAN+rVV10 puts Cu's and Ag's filled d levels too high, so such a compound's gap is typically 0.6 to 1.1 eV too narrow, and can close.", "With spin–orbit coupling a gap in r²SCAN+rVV10 is usually too narrow, so it needn't be nearer the real one than the gap without."], "caution": "Some of these results are doubtful; see the notes after them.", "structure": {"cell": {"a": 6.231, "c": 12.021}, "sites": [["Ag", "2a", 0, 0, 0], ["Cu", "2b", 0, 0, 0.5], ["Cd", "2c", 0, 0.5, 0.25], ["Si", "2d", 0, 0.5, 0.75], ["Te", "8g", 0.2151, 0.2581, 0.6214]], "relaxed_in": "r²SCAN+rVV10", "starting_structure": "a calculated one from the Open Quantum Materials Database"}, "values": {"host_band_gap_eV": 1.16, "stable_charges": [1, 0], "transition_levels": [{"charges": "+1/0", "above_valence_band_eV": 1.15, "below_conduction_band_eV": 0.01, "kind": "shallow donor"}]}, "ground_state": {"method": "r²SCAN+rVV10", "program": "our DFT code", "energy_above_hull_meV_per_atom": 12, "magnetic_order": "none"}, "notes_on_the_results": {"notes": ["VASP then ran HSE06 on two of the defect's structures and on the perfect cell, with the atoms held. Those are the states that were stable in r²SCAN or might become so, and the hybrid hasn't tested any other charge. The valence-band top is the perfect cell's highest level, moved by r²SCAN's step from its k-point to the true top, and the gap of 1.2 eV is HSE06's by our DFT code. These values leave out spin–orbit coupling, which narrows the ground state's gap by 0.18 eV.", "As the Fermi level rises through the gap, the defect's charge goes from +1 to 0. (+1/0) is shallow: no deeper state of its electron was found, and a hydrogen-like model with a calculated band mass of 0.12 free-electron masses binds it by roughly 0.01 eV. No negative state was found to be stable in the gap.", "Counting from the valence-band top, the study from r²SCAN+rVV10's energies, in the same gap, has (+1/0) shallow, about 0.01 eV from the conduction-band bottom by a hydrogen-like model.", "At a charge of +1, it has 4 Te at 2.74 Å, where Cu had 4 Te at 2.55 Å.", "At a charge of −1 the extra electrons spread widely from each of the search's usual starting structures that settled in PBEsol, whose conduction band lies too low. So four distorted starting structures were relaxed again at a k-point where that band lies 0.24 eV higher. None gave a settled structure with those electrons localised in the gap. A DX centre isn't ruled out."]}, "run_times": {"this_property": ["Our DFT code, r²SCAN single point, 2 runs (8 atoms): 13 s (36 k-points) and 16 s (200 k-points) on 4 vCPUs.", "Our DFT code, r²SCAN single point with band energies, 3 runs (8 atoms): from 21 s (5×5×5 k-mesh, bands at 3 k-points) to 62 s (5×5×5 k-mesh, bands at 87 k-points) on 4 vCPUs (Intel Xeon), summing to 1.8 min.", "Our DFT code, HSE06 single point with band energies (8 atoms, 75 k-points, bands at 1 k-point): 65 s on 16 vCPUs (AMD EPYC).", "Our DFT code, HSE06 single point (8 atoms, 75 k-points): 52 s on 16 vCPUs (AMD EPYC).", "Our DFT code, r²SCAN DFPT Γ-point phonons, permittivity and Born charges with their ground state (8 atoms, 200 k-points, further k-points of its own for the field's response): 1.9 min on 16 vCPUs (AMD EPYC).", "pydefect, finite-size charge corrections, 10 runs: 2 to 4 s each on 4 vCPUs, summing to 25 s.", "Its runs, timed or not, include those on the perfect crystal, and the semilocal search for the defect's structures."]}}